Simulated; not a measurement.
{"formula": "CsHgInBr4", "space_group": "C2/m", "property": "electric field gradients and quadrupole couplings", "method": {"name": "r²SCAN+rVV10", "program": "dft", "known_error": "These runs use's own PAW data, which differ from the ground state's."}, "notes": ["The gradients are for atoms at rest. Vzz is the tensor's principal value of largest size. A coupling is the size of eQVzz/h, for the isotope's tabulated quadrupole moment Q (Stone, IAEA, INDC(NDS)-0833, 2021). A site's number counts its element's sites in the structure's order.", "Spin–orbit coupling is left out, which can move the gradients at and beside Hg and In. In our tests it moved some heavy elements' by next to nothing, and Bi's in Bi₂Se₃ by over half.", "We haven't compared a gradient at Hg with measurement, so the known error doesn't cover it.", "The remaining notes are on the crystal's structure and ground state.", "The gap of a halide in r²SCAN+rVV10 is typically 25 to 35% too narrow, by our tests."], "caution": "Some of these results are doubtful; see the notes after them.", "values": {"sites": {"Cs": {"Vzz_1e21_V_per_m2": -2.52, "asymmetry": 0.18, "isotope": "133Cs", "quadrupole_coupling_size_MHz": 0.209, "highest_NQR_line_MHz": 0.045}, "Hg": {"Vzz_1e21_V_per_m2": -3.03, "asymmetry": 0.89, "Vzz_axis": "along c", "isotope": "201Hg", "quadrupole_coupling_size_MHz": 28.4, "highest_NQR_line_MHz": 15.9}, "In": {"Vzz_1e21_V_per_m2": 3.99, "asymmetry": 0.33, "isotope": "115In", "quadrupole_coupling_size_MHz": 74.5, "highest_NQR_line_MHz": 12.3}, "Br1": {"Vzz_1e21_V_per_m2": 35.6, "asymmetry": 0.06, "isotope": "79Br", "quadrupole_coupling_size_MHz": 266, "highest_NQR_line_MHz": 133}, "Br2": {"Vzz_1e21_V_per_m2": 31.9, "asymmetry": 0.13, "isotope": "79Br", "quadrupole_coupling_size_MHz": 238, "highest_NQR_line_MHz": 119}, "Br3": {"Vzz_1e21_V_per_m2": 37.3, "asymmetry": 0.09, "isotope": "79Br", "quadrupole_coupling_size_MHz": 278, "highest_NQR_line_MHz": 139}}}, "structure": {"cell": {"a": 15.999, "b": 7.67, "c": 8.998, "beta": 104.41}, "sites": [["Cs", "4i", 0.2008, 0, 0.2116], ["Hg", "4i", 0.5254, 0, 0.8238], ["In", "4i", 0.1411, 0, 0.6682], ["Br", "4i", 0.0389, 0, 0.8397], ["Br", "4i", 0.2895, 0, 0.8575], ["Br", "8j", 0.1255, 0.2661, 0.5016]], "relaxed_in": "r²SCAN+rVV10", "starting_structure": "a calculated one from the Alexandria database"}, "ground_state": {"method": "r²SCAN+rVV10", "program": "dft", "energy_above_hull_meV_per_atom": 91, "magnetic_order": "none"}, "notes_on_the_results": {"notes": ["Where the asymmetry is near 1, Vzz's sign and axis say little.", "The remaining notes are on the crystal's structure and ground state.", "The crystal's relaxation moved far from the starting structure."]}, "run_times": {"this_property": ["r²SCAN+rVV10 single point with electric field gradients (14 atoms, 90 k-points): 24 s on 4 vCPUs (Intel Xeon)."]}}